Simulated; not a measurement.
{"material": "amorphous SiO₂/largely crystalline HfO₂ with an oxide layer of B, at 3.6×10¹⁴ cations/cm²", "family": "thinner and thicker dipole layers between amorphous silica and largely crystalline hafnia", "design": {"dopant": "B", "codopant": null, "share": 50, "cations": 4}, "added_cations_1e14_per_cm2": {"B": 3.63}, "method": "Learned potentials made this structure. NEP89 quenched the two films, and PET-MAD relaxed them, and then, with every mass set to 25 u, melted the middle of the stack at 5000 K, held it at 3200 K for 4.5 ps, cooled it to 1400 K in 9 ps and then to 100 K, and relaxed it. r²SCAN at 500 eV (PAW, Γ point, dipole correction) then relaxed it for up to 12 steps, towards 0.12 eV/Å. Atoms tagged 0 stayed where the potentials put them, and those tagged 2 moved as one body. The undoped stacks' and crystalline oxides' values were calculated beforehand in the DFT code, with the same PAW files. A threshold shift is the vacuum step of a blank, which is the same stack with a layer of HfO₂, less this stack's. The blank's layer has as many cations as this one. What HSE06 adds to the blank is taken from a blank with eight. No cell was tested for whether bonds still join the silica to the hafnia.", "check_against_measurements": "At this dose the method failed its check. With La, Al and Y, mean shifts from the blank were 0.165 V off, where predicting no shift gives 0.166, though the three came out in the measured order. From the stack with no layer, which wasn't the check's zero, they were 0.05 V off. The measured values were interpolated or scaled from other doses, and the other elements and quantities are unchecked at this one. No measured shift was compared for B.", "limits": "There is no silicon channel, gate metal or fixed charge, and the layer was put at the interface by hand. The potentials have no explicit long-range electrostatics. PET-MAD's energies favour large dipoles more than r²SCAN's do, so it probably exaggerates differences between layers. The slab's free faces can set its gap. The melt's height is fixed by an assumed volume for each oxide, which the added thickness mostly repeats.", "note": "This is one small glass. Its step scatters from glass to glass by 0.6 to 1.2 V, depending on the layer, so only the mean of many is a prediction. A state's shares are as the DFT code divides it among the atoms, and another division would give other shares.", "zero_of_the_shifts": "The blank only adds HfO₂ to HfO₂, which should shift nothing, yet its vacuum step lies 0.21 ± 0.05 V from that of the stack with no layer, for an unknown cause. So the zero of these shifts is unsure by about that much, and those from the blank were mostly more negative than the measured ones. This layer's mean shift is negative from the blank and positive from the stack with no layer, so the calculation doesn't show which way it moves a threshold.", "threshold_shift_of_all_cells_V": {"mean": -0.098, "standard_error": 0.08, "cells": 127, "mean_from_the_stack_with_no_layer": 0.111}, "r2SCAN": {"vacuum_step_hafnia_less_silica_eV": -2.009, "slab_gap_eV": 4.249, "highest_filled_state_shares": {"O": 0.95, "Si": 0.0, "Hf": 0.04, "B": 0.02}, "lowest_empty_state_shares": {"O": 0.39, "Si": 0.0, "Hf": 0.61, "B": 0.0}, "threshold_shift_V": 0.598, "largest_force_left_eV_per_angstrom": 0.085, "dopants": {"B": {"effective_coordination_number": 2.95, "oxygen_bond_angstrom": 1.374, "share_of_its_oxygens_on_Si": 0.17, "share_of_its_oxygens_on_Hf": 0.92}}, "Si_O_Si_bridges": 44, "oxygens_on_one_Si": 8, "O_O_bonds": 0}, "structure_from_the_learned_potentials": {"cell_angstrom": [10.5, 10.5, 28.0], "elements": "O Si O Si O O Si Si O Si O Si O O O O Si O O O O Si Si O O O Si O O O O O Si O O O O Si O O O O Si O O Si Si Si O O O Si O O Si O O O O O O Si Si O O O O O Si Si Si Si O Hf O O Hf O O O Hf Hf O O O Hf O Hf O Hf O O Hf O O O O Hf O O O O O Hf Hf O O Hf Hf O O Hf Hf O Hf O O Hf O O O O O O O O Hf O Hf O Hf O O O O O O Hf O O O Hf Hf Hf O B O B B O B O O O", "tags": "0011100001111100010101111001100101010111011010111111001101100000000000111122222221121211112122221211111121212222222221211112222111221212111121111111111111", "positions_angstrom": [[10.264, 2.8, 5.543], [2.263, 7.018, 7.088], [4.346, 5.461, 13.046], [5.757, 1.576, 15.244], [4.137, 8.206, 10.422], [3.798, 2.827, 8.333], [10.419, 5.594, 7.583], [8.931, 3.667, 6.052], [3.517, 6.931, 6.085], [4.813, 9.089, 11.576], [4.385, 1.219, 10.147], [3.625, 2.625, 9.931], [7.666, 3.853, 11.34], [6.043, 9.908, 10.929], [2.628, 7.058, 8.668], [5.298, 7.05, 7.908], [6.586, 6.3, 8.501], [5.142, 0.896, 16.582], [7.691, 7.498, 8.566], [8.798, 6.281, 10.627], [1.378, 5.684, 6.904], [9.989, 0.965, 12.34], [3.54, 0.414, 13.498], [9.297, 2.37, 9.996], [0.238, 0.184, 11.124], [4.754, 1.205, 6.391], [3.985, 2.627, 6.728], [6.86, 1.712, 9.948], [0.193, 2.436, 12.388], [5.816, 10.239, 8.362], [1.142, 0.468, 6.174], [7.04, 6.01, 12.608], [9.658, 3.0, 8.613], [2.549, 1.631, 13.154], [2.437, 2.69, 6.18], [2.185, 4.118, 12.57], [10.167, 6.987, 8.36], [7.468, 5.467, 11.181], [4.169, 3.9, 10.805], [3.647, 10.032, 12.18], [7.506, 3.908, 5.266], [1.495, 8.412, 10.645], [5.798, 0.52, 9.792], [3.308, 9.922, 7.484], [8.401, 1.303, 12.102], [5.055, 7.336, 6.321], [0.466, 9.511, 10.047], [9.037, 7.39, 9.453], [6.368, 5.721, 9.996], [5.028, 0.938, 13.96], [9.482, 8.838, 9.972], [3.41, 4.92, 11.87], [1.452, 8.335, 6.58], [1.031, 9.946, 8.58], [2.725, 7.463, 10.206], [2.143, 2.387, 10.567], [5.306, 8.948, 6.098], [2.698, 6.124, 11.076], [5.378, 8.268, 12.799], [5.923, 6.235, 5.456], [10.247, 4.506, 8.766], [1.723, 9.815, 7.158], [6.281, 4.722, 6.027], [6.855, 5.044, 7.516], [4.933, 3.802, 6.099], [8.547, 2.899, 7.435], [9.44, 5.187, 6.362], [0.447, 2.175, 8.028], [0.943, 2.064, 6.459], [4.836, 10.209, 7.056], [1.757, 2.635, 12.139], [7.981, 2.336, 10.917], [7.382, 1.532, 15.313], [3.87, 9.495, 16.694], [0.598, 6.358, 22.671], [0.593, 8.8, 22.732], [9.348, 2.412, 22.31], [2.344, 6.407, 20.712], [4.093, 6.357, 22.669], [2.345, 1.16, 20.728], [2.344, 7.653, 22.301], [4.196, 4.352, 17.3], [0.402, 2.436, 18.439], [9.344, 9.132, 20.919], [2.846, 10.133, 14.749], [5.847, 2.412, 22.31], [4.037, 0.356, 19.064], [5.954, 0.792, 18.545], [7.703, 10.378, 19.058], [2.236, 6.527, 18.515], [5.841, 6.411, 20.711], [2.357, 5.289, 16.854], [0.597, 4.994, 21.194], [2.345, 3.878, 20.913], [7.596, 8.8, 22.734], [0.595, 3.556, 22.729], [0.294, 7.236, 17.67], [9.345, 7.656, 22.302], [7.737, 2.327, 18.536], [0.953, 2.405, 15.598], [8.093, 6.847, 17.247], [5.656, 9.328, 17.824], [7.773, 9.794, 15.894], [9.373, 5.918, 18.551], [4.095, 10.246, 21.21], [0.544, 10.469, 19.12], [9.348, 6.408, 20.715], [0.966, 3.716, 16.986], [7.596, 10.248, 21.212], [5.846, 3.882, 20.915], [7.596, 1.114, 22.687], [2.346, 2.41, 22.31], [0.595, 10.246, 21.211], [9.349, 3.878, 20.911], [7.598, 4.994, 21.192], [0.598, 1.113, 22.687], [4.093, 8.798, 22.73], [9.4, 1.04, 18.612], [4.096, 1.112, 22.686], [7.654, 4.714, 18.973], [3.925, 5.374, 18.946], [10.345, 6.874, 15.334], [2.882, 2.904, 17.695], [5.846, 9.136, 20.923], [7.599, 3.557, 22.725], [5.846, 1.164, 20.728], [5.844, 7.654, 22.301], [5.009, 8.196, 15.55], [0.876, 0.364, 15.374], [10.268, 0.221, 13.737], [4.095, 4.994, 21.194], [2.344, 9.133, 20.919], [0.405, 9.053, 16.084], [9.346, 1.159, 20.729], [0.669, 5.139, 19.078], [7.593, 6.36, 22.665], [5.755, 3.323, 18.173], [2.175, 1.246, 18.667], [9.628, 4.684, 16.93], [2.25, 0.245, 17.012], [4.094, 3.555, 22.726], [8.652, 5.879, 15.498], [5.641, 6.719, 13.854], [6.782, 8.287, 16.525], [5.391, 5.385, 15.847], [7.065, 3.518, 18.564], [7.391, 4.361, 14.99], [8.204, 0.568, 15.857], [0.201, 7.765, 16.326], [9.377, 0.881, 16.523], [6.115, 4.298, 15.358], [3.044, 8.114, 17.786], [7.373, 7.236, 14.86], [5.318, 3.155, 15.374]]}, "structure_after_r2SCAN": {"cell_angstrom": [10.5, 10.5, 28.0], "elements": "O Si O Si O O Si Si O Si O Si O O O O Si O O O O Si Si O O O Si O O O O O Si O O O O Si O O O O Si O O Si Si Si O O O Si O O Si O O O O O O Si Si O O O O O Si Si Si Si O Hf O O Hf O O O Hf Hf O O O Hf O Hf O Hf O O Hf O O O O Hf O O O O O Hf Hf O O Hf Hf O O Hf Hf O Hf O O Hf O O O O O O O O Hf O Hf O Hf O O O O O O Hf O O O Hf Hf Hf O B O B B O B O O O", "tags": "0011100001111100010101111001100101010111011010111111001101100000000000111122222221121211112122221211111121212222222221211112222111221212111121111111111111", "positions_angstrom": [[10.264, 2.8, 5.543], [2.263, 7.018, 7.088], [4.412, 5.314, 13.089], [5.809, 1.273, 15.38], [4.191, 8.215, 10.371], [3.798, 2.827, 8.333], [10.419, 5.594, 7.583], [8.931, 3.667, 6.052], [3.517, 6.931, 6.085], [4.878, 9.02, 11.574], [4.493, 1.237, 10.175], [3.67, 2.598, 9.928], [7.694, 3.793, 11.305], [6.098, 9.866, 10.947], [2.628, 7.058, 8.668], [5.298, 7.05, 7.908], [6.586, 6.3, 8.501], [5.177, 0.543, 16.686], [7.691, 7.498, 8.566], [8.818, 6.246, 10.604], [1.378, 5.684, 6.904], [10.077, 0.875, 12.405], [3.607, 0.311, 13.546], [9.392, 2.374, 10.026], [0.299, 0.137, 11.154], [4.754, 1.205, 6.391], [3.985, 2.627, 6.728], [7.003, 1.597, 9.953], [0.332, 2.31, 12.526], [5.816, 10.239, 8.362], [1.142, 0.468, 6.174], [7.119, 5.909, 12.606], [9.658, 3.0, 8.613], [2.778, 1.634, 13.17], [2.437, 2.69, 6.18], [2.208, 4.087, 12.529], [10.167, 6.987, 8.36], [7.507, 5.407, 11.148], [4.199, 3.889, 10.785], [3.715, 9.932, 12.224], [7.506, 3.908, 5.266], [1.542, 8.394, 10.645], [5.865, 0.48, 9.805], [3.308, 9.922, 7.484], [8.508, 1.284, 12.152], [5.055, 7.336, 6.321], [0.499, 9.481, 10.049], [9.042, 7.381, 9.449], [6.383, 5.71, 9.998], [5.119, 0.706, 14.051], [9.513, 8.811, 9.996], [3.457, 4.883, 11.871], [1.452, 8.335, 6.58], [1.031, 9.946, 8.58], [2.778, 7.459, 10.199], [2.21, 2.304, 10.594], [5.306, 8.948, 6.098], [2.814, 6.154, 11.127], [5.447, 8.126, 12.756], [5.923, 6.235, 5.456], [10.247, 4.506, 8.766], [1.723, 9.815, 7.158], [6.281, 4.722, 6.027], [6.855, 5.044, 7.516], [4.933, 3.802, 6.099], [8.547, 2.899, 7.435], [9.44, 5.187, 6.362], [0.447, 2.175, 8.028], [0.943, 2.064, 6.459], [4.836, 10.209, 7.056], [1.874, 2.559, 12.175], [8.078, 2.276, 10.935], [7.433, 1.179, 15.451], [3.892, 9.129, 16.763], [0.604, 5.927, 22.772], [0.599, 8.369, 22.833], [9.353, 1.981, 22.41], [2.35, 5.976, 20.813], [4.099, 5.926, 22.77], [2.351, 0.729, 20.829], [2.35, 7.222, 22.402], [4.226, 3.939, 17.425], [0.406, 2.011, 18.555], [9.35, 8.701, 21.02], [2.859, 10.012, 14.76], [5.852, 1.981, 22.411], [4.049, -0.052, 19.16], [5.965, 0.405, 18.651], [7.707, 9.957, 19.161], [2.272, 6.126, 18.604], [5.847, 5.98, 20.812], [2.395, 4.876, 16.973], [0.603, 4.564, 21.295], [2.35, 3.447, 21.014], [7.601, 8.369, 22.835], [0.601, 3.126, 22.829], [0.341, 6.844, 17.744], [9.35, 7.225, 22.403], [7.776, 1.911, 18.62], [1.022, 2.024, 15.738], [8.125, 6.469, 17.336], [5.64, 8.944, 17.903], [7.772, 9.426, 16.056], [9.39, 5.514, 18.618], [4.101, 9.816, 21.311], [0.553, 10.039, 19.224], [9.353, 5.977, 20.816], [0.988, 3.318, 17.133], [7.602, 9.817, 21.313], [5.852, 3.452, 21.016], [7.602, 0.684, 22.788], [2.351, 1.979, 22.411], [0.601, 9.816, 21.312], [9.354, 3.447, 21.012], [7.604, 4.563, 21.292], [0.604, 0.682, 22.788], [4.099, 8.367, 22.831], [9.419, 0.604, 18.71], [4.102, 0.681, 22.786], [7.675, 4.285, 19.076], [3.948, 4.961, 19.07], [10.384, 6.463, 15.417], [2.896, 2.497, 17.849], [5.852, 8.705, 21.024], [7.604, 3.126, 22.826], [5.851, 0.733, 20.829], [5.85, 7.223, 22.402], [5.042, 7.911, 15.559], [0.89, 0.005, 15.448], [10.324, 0.054, 13.774], [4.1, 4.563, 21.294], [2.35, 8.702, 21.02], [0.506, 8.636, 16.095], [9.352, 0.728, 20.83], [0.684, 4.736, 19.166], [7.599, 5.929, 22.766], [5.764, 2.875, 18.336], [2.187, 0.822, 18.765], [9.643, 4.304, 17.006], [2.26, -0.176, 17.113], [4.1, 3.124, 22.827], [8.672, 5.522, 15.557], [5.71, 6.589, 13.822], [6.785, 7.892, 16.633], [5.436, 5.08, 16.069], [7.085, 3.09, 18.673], [7.358, 4.074, 14.999], [8.23, 0.19, 15.983], [0.266, 7.36, 16.392], [9.428, 0.466, 16.624], [6.117, 4.027, 15.487], [3.105, 7.678, 17.814], [7.414, 6.919, 14.957], [5.359, 2.847, 15.566]]}, "run_times": ["melt and quench of 2 cells with the learned potential PET-MAD, 64 runs (154 atoms): 2,157 to 5,452 s each on 4 vCPUs (AMD EPYC, Intel Xeon).", "r²SCAN relaxation, 128 runs (154 atoms): 102 to 802 s each on 16 vCPUs (AMD EPYC, Intel Xeon).", "HSE06 single point, 4 runs (154 atoms): 323 to 417 s each on 16 vCPUs (AMD EPYC)."]}